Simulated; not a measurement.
{"formula": "Fe2MnAl", "space_group": "F-43m", "property": "magnetic moments under pressure", "method": {"name": "r²SCAN, from cells of slightly less and more volume with the shape and atoms relaxed, at 0 K", "program": "dft", "known_error": "In our tests of r²SCAN on three strongly magnetic metals, the net moment's fall with pressure was within 12% of the measured one in two of them, but three times too small in YFe₂, and in 29 crystals whose d ln m/d ln V was 1 or more, another meta-GGA found no magnetic order in half, and typically differed by a factor of two in the rest."}, "notes": ["The remaining notes are on the crystal's structure and ground state.", "r²SCAN puts the magnetic metals Cr, Fe and Co too low in energy beside many of their compounds, so one that has been made can seem unstable, most of all where that element is among its competing phases.", "r²SCAN can give a metal moments that are too large, or that the real one lacks, and can choose the wrong order."], "structure": {"cell": {"a": 5.86}, "sites": [["Fe", "4a", 0, 0, 0], ["Fe", "4c", 0.25, 0.25, 0.25], ["Mn", "4b", 0.5, 0.5, 0.5], ["Al", "4d", 0.75, 0.75, 0.75]], "relaxed_in": "r²SCAN", "starting_structure": "a calculated one from the Materials Project"}, "values": {"log_moment_slope_with_log_volume": 0.53, "hydrostatic_bulk_modulus_GPa": 152}, "ground_state": {"method": "r²SCAN", "program": "dft", "energy_above_hull_meV_per_atom": 14, "magnetic_order": "ferromagnetic"}, "notes_on_the_results": {"notes": ["With 2% less and more volume (steps of 0.02 in ln V), and the shape and atoms relaxed, in the same magnetic order, the pressure changes by +3.24 and −2.85 GPa, which is a bulk modulus of 152 GPa.", "The integral of the spin density's size, which is 2.28 μB per atom, changes by −1.00% when squeezed and by +1.13% when stretched, so d ln m/d ln V is 0.53. The net moment changes by −0.054 and +0.071 μB per formula unit."]}, "run_times": {"this_property": ["r²SCAN relaxation in a fixed cell, 3 runs (4 atoms, 16×16×16 k-mesh, spin-polarised, 1 step): 9 to 10 s each on 16 vCPUs (AMD EPYC), summing to 29 s."]}}